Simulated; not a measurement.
{"formula": "Ni3Ge", "space_group": "I4/mmm", "property": "relaxed structure and formation energy", "method": {"name": "r²SCAN", "program": "dft", "known_error": "On alloys and other crystals with few anions or none in our tests, it missed measured formation enthalpies by 0.05 eV per atom and volumes by 1.5% on average. Its competing phases and elements may have used one too. Put on one zero, their energies agreed within 0.13 meV per atom in nine of ten, but about one magnetic run in fifty ended in another state."}, "notes": ["A learned potential took the relaxation's first steps, and DFT finished it. No distortion of lower symmetry was looked for, except any that an order of spins or orbitals brings, so the crystal may be unstable against one.", "The hull is built from a list of measured and predicted phases of these elements, in the same method. Most of those were relaxed by a learned potential and then loosely by DFT, which in a few left the potential's cell as it was.", "In our tests the cohesive energies of 22 transition metals missed by 0.4 eV per atom on average, and a compound carries its elements' errors in proportion.", "The states at the Fermi level are averaged over about 0.1 eV.", "A label such as Ni1 counts that element's sites, in the structure's order.", "The formation energy is relative to ferromagnetic fcc Ni and diamond Ge."], "values": {"formation_energy_eV_per_atom": -0.201, "energy_above_hull_meV_per_atom": 44, "cohesive_energy_eV_per_atom": 4.66, "band_gap_eV": 0.0, "states_at_fermi_level_per_eV_per_atom": 0.54, "unenhanced_sommerfeld_coefficient_mJ_per_K2_per_mol_of_atoms": 1.26, "density_g_per_cm3": 9.35, "volume_Å3_per_atom": 11.04, "magnetic_order": "none", "dimensions_of_bonding": 3, "is_polar": false, "nearest_neighbours_Å": {"Ni–Ge": 2.48, "Ni–Ni": 2.48}, "neighbours": {"Ni1": "8 Ni at 2.48 Å and 4 Ge at 2.55 Å [cuboctahedron]", "Ni2": "8 Ni (4 at 2.48 and 4 at 2.55 Å) and 4 Ge at 2.48 Å [cuboctahedron]", "Ge": "12 Ni (8 at 2.48 and 4 at 2.55 Å) [cuboctahedron]"}, "shortest_distances_of_other_pairs_Å": {"Ge–Ge": 3.61}, "lowest_mixture_of_other_formulas": [{"formula": "Ni31Ge12", "space_group": "P321", "share_of_atoms": 0.896, "formation_energy_eV_per_atom": -0.231, "structure_is_by_analogy": true}, {"formula": "Ni", "share_of_atoms": 0.104}], "energy_above_that_mixture_meV_per_atom": 7}, "measured": ["Measured on Ni3Ge (Pm-3m): formation enthalpy -117 kJ/mol.", "Measured on Ni3Ge (Pm-3m): formation enthalpy -117 kJ/mol, or -0.303 eV/atom."], "structure": {"cell": {"a": 3.609, "c": 6.781}, "sites": [["Ni", "2a", 0, 0, 0], ["Ni", "4d", 0, 0.5, 0.25], ["Ge", "2b", 0, 0, 0.5]], "relaxed_in": "r²SCAN", "before_relaxation": {"source": "a calculated one from the Open Quantum Materials Database", "space_group": "I4/mmm", "cell": {"a": 3.658, "c": 6.837}, "sites": [["Ni", "2a", 0, 0, 0], ["Ni", "4d", 0, 0.5, 0.25], ["Ge", "2b", 0, 0, 0.5]]}}, "notes_on_the_results": {"notes": ["The crystal lies 44 meV per atom above another structure of this formula, one from the Materials Project in space group Pm-3m. That structure has a formation energy of −0.244 eV per atom and 11.0 Å³ per atom, and is listed with 4 atoms in its primitive cell. On its own mesh of k-points, that structure's gap is zero in r²SCAN. The Materials Project or the COD lists a sample in that space group.", "No lower state came from starting with parallel or opposed spins."]}, "run_times": {"relaxation_and_ground_state": ["The learned potential PET-OMat, first guess at the structure, which DFT may not use (4 atoms): 9 s on 4 vCPUs (AMD EPYC).", "r²SCAN single point, 10 runs: from 6 s (4 atoms, 800 k-points, light settings) to 22 s (8 atoms, 400 k-points, spin-polarised, light settings) on 4 vCPUs (AMD EPYC), summing to 1.7 min.", "r²SCAN single point (8 atoms, 432 k-points, spin-polarised, light settings): 8 s on 16 vCPUs (AMD EPYC).", "r²SCAN relaxation (4 atoms, 800 k-points, 9 steps): 14 s on 4 vCPUs (AMD EPYC).", "r²SCAN relaxation (4 atoms, 4,800 k-points, 6 steps): 10 s on 16 vCPUs (AMD EPYC).", "r²SCAN single point with band energies (4 atoms, 972 k-points, bands at 399 k-points): 11 s on 4 vCPUs (AMD EPYC).", "Together these used 14 vCPU-minutes."]}}